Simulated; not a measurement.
{"formula": "Ti4Ge2CN", "space_group": "P-3m1", "property": "plasma frequency and Fermi velocity", "method": {"name": "r²SCAN", "program": "The DFT code and BoltzTraP2 26.3.1", "known_error": "In our tests on 28 metals, its plasma frequencies missed the measured ones by 13% in the median and were mostly too high, most of all in the magnets Fe and FeSn, at 1.7 and 2.6 times the measured."}, "notes": ["BoltzTraP2 interpolated the bands from 218 irreducible k-points. The sums over the Fermi surface are at 300 K, without spin–orbit coupling. The plasma frequency is Drude's, unscreened. All electrons are taken to have one mean free path λ, which isn't calculated. Correlations that make electrons heavier are left out."], "values": {"plasma_frequency_eV": 4.76, "rms_fermi_velocity_1e5_m_per_s": 5.39, "resistivity_times_mean_free_path_1e-16_ohm_m2": 12.4, "lowest_plasma_frequency_eV": 3.43, "highest_plasma_frequency_eV": 5.3, "resistivity_times_mean_free_path_along_best_axis_1e-16_ohm_m2": 10.1, "resistivity_times_mean_free_path_along_worst_axis_1e-16_ohm_m2": 22.6}, "structure": {"cell": {"a": 3.056, "c": 12.865}, "sites": [["Ti", "2d", "1/3", "2/3", 0.0904], ["Ti", "2d", "1/3", "2/3", 0.4113], ["Ge", "2d", "1/3", "2/3", 0.7486], ["C", "1a", 0, 0, 0], ["N", "1b", 0, 0, 0.5]], "relaxed_in": "r²SCAN", "starting_structure": "a calculated one from the Open Quantum Materials Database"}, "ground_state": {"method": "r²SCAN", "program": "dft", "energy_above_hull_meV_per_atom": 14, "magnetic_order": "none"}, "notes_on_the_results": {"notes": ["The plasma frequency is 5.30 eV in the ab plane and 3.43 along c, with a root mean square of 4.76. On their own k-mesh, these sums have 0.39 states per eV and atom at the Fermi level.", "The resistivity times λ is 10.1 × 10⁻¹⁶ Ω m² in the ab plane and 22.6 along c, with a harmonic mean of 12.4."]}, "run_times": {"this_property": ["r²SCAN single point with band energies, 2 runs (8 atoms, 441 k-points): 13 s (bands at 100 k-points) and 21 s (bands at 218 k-points) on 4 vCPUs (AMD EPYC).", "r²SCAN single point with band energies (8 atoms, 441 k-points, bands at 320 k-points): 10 s on 16 vCPUs (AMD EPYC).", "BoltzTraP2, band interpolation and Boltzmann transport, 2 runs (8 atoms, 7 bands): 10 s (218 irreducible k-points) and 12 s (100 irreducible k-points) on 4 vCPUs (AMD EPYC).", "Together these used 6.4 vCPU-minutes."]}}